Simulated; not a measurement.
{"formula": "Sc6Co16Si7", "space_group": "Fm-3m", "property": "altermagnetism and spin splitting", "method": {"name": "r²SCAN", "program": "dft", "known_error": "Its classing of a given order agreed with a second analysis for all 137 antiferromagnets in our tests, so it is as sure as the calculated order and structure."}, "notes": ["The remaining notes are on the crystal's structure and ground state.", "r²SCAN can give a metal moments that are too large, or that the real one lacks, and can choose the wrong order."], "values": {"is_altermagnet": false, "largest_spin_moment_within_a_sphere_μB": 1.23, "best_other_order_less_best_altermagnet_meV_per_magnetic_atom": -45}, "structure": {"cell": {"a": 11.363}, "sites": [["Sc", "24e", 0.2838, 0, 0], ["Co", "32f", 0.1205, 0.1205, 0.1205], ["Co", "32f", 0.3266, 0.3266, 0.3266], ["Si", "4a", 0, 0, 0], ["Si", "24d", 0, 0.25, 0.25]], "relaxed_in": "r²SCAN", "starting_structure": "a calculated one from the Materials Project"}, "ground_state": {"method": "r²SCAN", "program": "dft", "energy_above_hull_meV_per_atom": 0, "magnetic_order": "antiferromagnetic"}, "notes_on_the_results": {"notes": ["In the calculated order, spins are parallel out to 2.49 Å, and opposed in all of the Co1–Co1 pairs at 2.74 Å and in none at 3.87 Å. An element's sites are numbered as they come in the structure. The real crystal's pattern can be another.", "It isn't an altermagnet, since an inversion takes one spin's atoms to the other's, which makes the two spins' bands the same at every k-point. Of the orders that were searched, the best altermagnet lies 45 meV per Co higher. That compares the best order of each sort on the structure and k-points of the search's rougher runs, and so leaves out what each gains by relaxing."]}}